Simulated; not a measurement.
{"material": "MoIr₃ on InGaAs₂(001)", "family": "metallic compounds on III–V and II–VI semiconductors", "design": {"semiconductor": "InGaAs2", "face": "(001)", "contact": "MoIr3"}, "name": "MoIr₃ on InGaAs₂(001)", "semiconductor": "InGaAs2", "semiconductor_face": "(001)", "contact": "MoIr3", "contact_structure": "relaxed from COD 1523680", "contact_space_group": "P6_3/mmc", "spin": "none, so any magnetic order is left out", "terminating_element": null, "segregated_element": null, "method": "Periodic cells of alternating semiconductor and contact, each with two interfaces and its own orientation of the contact, which takes the strain. The learned potential PET-MAD chose each cell's endings and arrangement. Our DFT code then relaxed all but the semiconductor's middle in r²SCAN (PAW, 480 eV). A barrier joins r²SCAN's Fermi level to the bulk's HSE06 band edges through the electrostatic potential in that middle, with spin–orbit coupling in the valence edge. It and the interface energy are means of the cell's two interfaces. The interface energy is against the bulk semiconductor and the strained contact, whose strain energy is the learned potential's, at the chemical potentials given, which are in the middle of any range that is left free, and against the pure element for any added atoms. That with no reservoir has each cell at the potentials that favour it least, of those that the two crystals allow with the difference between the two mixed elements held as given. A relaxation has settled once its forces are under 0.12 eV/Å and the next step promises under 0.03 eV, or once they are under 0.35 eV/Å and two steps have gained under 0.03 eV.", "check_against_measurements": {"summary": "This method failed its comparison with measurements on such contacts. Against 47 published barriers of cleanly laid contacts on III–V crystals, nearly all pure metals and two on an antimony-covered face, it was 0.30 eV off (root mean square), and 0.19 eV too low on average. The difference between two contacts on one crystal was 0.22 eV off, which is worse than the 0.17 eV of predicting none, though the difference between two semiconductors under one metal did beat that. These compounds, the ordered alloys and interface energies are unchecked. So these values are this method's, and aren't known to be a real contact's.", "properties": {}}, "notes": ["arsenic's chemical potential is against its layers as r²SCAN relaxed them, which lie much further apart than in grey arsenic", "every interface is clean and at 0 K; the search lets the outer 3 to 4 Å of each crystal mix, which for a reactive metal can take up most or all of the contact, as that may be only 11 Å thick", "the search is short and can miss the lowest arrangement, and the barriers have no image lowering or band bending", "the k-mesh is shifted to leave out the zone's centre, so states at a band's very edge aren't sampled; a negative barrier means that the Fermi level lies in the band, and its size is rough", "VASP supplied the band edges' small steps from the k-mesh to the true extrema, and the spin–orbit shift", "the two mixed elements' chemical potentials differ as the energies of formation of InAs and GaAs do, or as nearly as the contact allows", "InGaAs₂ is an ordered crystal, which stands for the alloy with equal parts"], "caution": "Some of these results are doubtful; see the notes after them.", "electron_barrier_eV": -0.01, "hole_barrier_eV": 0.52, "hse06_band_gap_eV": 0.52, "interface_energy_J_per_m2": 1.42, "interface_energy_with_no_reservoir_J_per_m2": 1.56, "values_are": "means over the cells", "cells_without_a_result": 0, "barrier_standard_error_eV": 0.1, "barrier_standard_error_is": "from the 0.14 eV by which such a contact's cells usually scatter", "chemical_potentials_against_the_elements_eV": {"In": -0.36, "Ga": -0.49, "As": -0.36, "Mo": -0.72, "Ir": -0.24}, "cells": [{"contact_face": "(10-10)", "contact_strains_percent": [6.8, 0.4], "area_angstrom2": 103.5, "formula": "As53Ga26In26Ir72Mo24", "electron_barrier_eV": -0.06, "hole_barrier_eV": 0.57, "interface_energy_J_per_m2": 1.38, "rough_electron_barriers_at_the_semiconductors_upper_and_lower_faces_from_the_field_in_its_middle_eV": [-0.22, 0.11], "k_mesh": [4, 2, 1], "largest_force_eV_per_angstrom": 0.115, "relaxation_settled": true, "thickest_mixed_layer_angstrom": 0.0, "contact_atoms": 96, "contact_atoms_over_3.6_angstrom_from_the_semiconductors": 64, "structure_from_the_learned_potential": {"lattice_angstrom": [[4.154, 4.154, 0.0], [-12.462, 12.462, 0.0], [-0.906, 2.818, 38.764]], "species": ["Ir", "Ir", "Ir", "Ir", "Ir", "Ir", "Ir", "Ir", "Ir", "Mo", "Mo", "Mo", "Mo", "Ir", "Ir", "Ir", "Ir", "Ir", "Ir", "Ir", "Mo", "Mo", "Mo", "Mo", "Ir", "Ir", "Ir", "Ir", "Ir", "Ir", "Ir", "Ir", "As", "As", "As", "As", "As", "In", "In", "In", "In", "In", "In", "In", "As", "As", "As", "As", "As", "In", "Ga", "Ga", "Ga", "Ga", "Ga", "Ga", "As", "As", "As", "As", "As", "As", "As", "In", "In", "In", "In", "In", "In", "As", "As", "As", "As", "As", "As", "Ga", "Ga", "Ga", "Ga", "Ga", "Ga", "As", "As", "As", "As", "As", "As", "In", "In", "In", "In", "In", "In", "As", "As", "As", "As", "As", "As", "Ga", "Ga", "Ga", "Ga", "Ga", "Ga", "As", "As", "As", "As", "As", "As", "In", "In", "In", "In", "In", "In", "As", "Ga", "As", "As", "As", "As", "As", "Ga", "Ga", "Ga", "Ga", "Ga", "As", "As", "Ga", "As", "Ga", "As", "As", "As", "Ir", "Ir", "Ir", "Ir", "Ir", "Ir", "Ir", "Ir", "Mo", "Mo", "Mo", "Ir", "Ir", "Mo", "Ir", "Ir", "Ir", "Ir", "Ir", "Ir", "Mo", "Mo", "Mo", "Mo", "Ir", "Ir", "Ir", "Ir", "Ir", "Ir", "Ir", "Ir", "Ir", "Ir", "Ir", "Ir", "Ir", "Ir", "Ir", "Ir", "Ir", "Ir", "Ir", "Ir", "Mo", "Mo", "Mo", "Mo", "Mo", "Mo", "Mo", "Mo", "Ir", "Ir", "Ir", "Ir", "Ir", "Ir", "Ir", "Ir", "Ir", "Ir", "Ir", "Ir"], "cartesian_positions_angstrom": [[-8.222, 13.987, -16.184], [-4.134, 5.607, -16.16], [-5.133, 10.822, -16.141], [-2.018, 7.726, -16.148], [-0.989, 2.502, -16.116], [-10.343, 11.849, -16.126], [-7.235, 8.755, -16.124], [1.097, 4.608, -16.116], [-10.834, 14.472, -15.43], [-12.937, 12.374, -15.318], [-9.851, 9.242, -15.341], [-3.556, 3.037, -15.324], [-6.696, 6.18, -15.314], [-4.633, 8.227, -15.417], [-7.703, 11.391, -15.438], [-1.522, 5.102, -15.423], [-5.138, 4.585, -13.846], [-8.292, 7.735, -13.817], [-11.391, 10.809, -13.816], [-1.984, 1.454, -13.78], [-3.074, 6.707, -13.889], [-6.17, 9.804, -13.845], [-9.264, 12.938, -13.867], [0.059, 3.552, -13.799], [-8.723, 10.374, -13.126], [-9.925, 15.409, -13.003], [-11.808, 13.485, -13.058], [-0.553, 6.144, -13.08], [-5.625, 7.262, -13.047], [-3.605, 9.241, -13.027], [-2.511, 4.203, -13.031], [-6.768, 12.255, -12.983], [-10.281, 11.91, -11.766], [-2.035, 7.72, -11.726], [-1.182, 0.649, -11.525], [-8.981, 8.519, -11.578], [-0.656, 4.333, -11.402], [-4.147, 5.639, -11.4], [-7.972, 14.06, -11.28], [-5.345, 9.052, -10.944], [-3.002, 2.54, -10.998], [-7.054, 6.658, -10.845], [1.46, 2.316, -10.532], [-7.415, 10.944, -10.671], [-4.37, 6.125, -8.692], [-8.679, 14.503, -8.788], [-4.282, 10.356, -8.688], [-8.93, 10.46, -8.655], [-0.371, 2.12, -8.662], [-1.832, 6.118, -9.258], [-8.374, 8.428, -7.37], [-8.382, 12.459, -7.34], [-4.048, 4.164, -7.175], [-4.132, 8.324, -7.315], [0.065, 0.008, -7.433], [0.189, 3.994, -7.218], [0.602, 6.267, -8.46], [-6.279, 12.46, -5.956], [-10.42, 12.469, -5.928], [-2.046, 8.286, -5.931], [-6.25, 8.294, -5.988], [2.218, 4.133, -5.899], [-1.95, 4.2, -5.886], [-6.231, 10.385, -4.323], [-10.385, 10.385, -4.323], [-2.077, 6.231, -4.323], [-6.231, 6.231, -4.323], [2.077, 2.077, -4.323], [-2.077, 2.077, -4.323], [-4.154, 10.385, -2.726], [-8.308, 10.385, -2.726], [0.0, 6.231, -2.726], [-4.154, 6.231, -2.726], [-8.308, 14.54, -2.726], [0.0, 2.077, -2.726], [-8.308, 8.308, -1.363], [-8.308, 12.462, -1.363], [-4.154, 4.154, -1.363], [-4.154, 8.308, -1.363], [0.0, 0.0, -1.363], [0.0, 4.154, -1.363], [-6.231, 12.462, 0.0], [-10.385, 12.462, 0.0], [-2.077, 8.308, 0.0], [-6.231, 8.308, 0.0], [2.077, 4.154, 0.0], [-2.077, 4.154, 0.0], [-6.231, 10.385, 1.597], [-10.385, 10.385, 1.597], [-2.077, 6.231, 1.597], [-6.231, 6.231, 1.597], [2.077, 2.077, 1.597], [-2.077, 2.077, 1.597], [-4.154, 10.385, 3.195], [-8.308, 10.385, 3.195], [0.0, 6.231, 3.195], [-4.154, 6.231, 3.195], [-8.308, 14.54, 3.195], [0.0, 2.077, 3.195], [-8.308, 8.308, 4.557], [-8.308, 12.462, 4.557], [-4.154, 4.154, 4.557], [-4.154, 8.308, 4.557], [0.0, 0.0, 4.557], [0.0, 4.154, 4.557], [-6.227, 12.478, 5.983], [-10.352, 12.458, 5.928], [-2.058, 8.35, 5.915], [-6.251, 8.26, 5.94], [2.077, 4.052, 5.937], [-2.11, 4.166, 5.936], [2.018, 6.171, 7.415], [-2.268, 6.277, 7.477], [-6.146, 10.345, 7.534], [-10.151, 14.464, 7.612], [-6.29, 14.584, 7.58], [-6.188, 6.206, 7.647], [0.023, 1.951, 8.884], [-8.148, 8.088, 9.174], [-0.141, 6.322, 8.978], [-4.14, 9.44, 9.057], [-8.303, 10.633, 9.05], [-4.134, 6.888, 9.236], [-8.189, 15.028, 9.342], [-0.189, 4.073, 9.86], [-0.013, 0.608, 10.851], [-0.684, 6.399, 11.34], [-8.498, 10.016, 11.388], [-4.449, 9.96, 11.43], [-6.794, 8.165, 11.534], [-1.906, 3.469, 11.703], [-3.565, 6.814, 11.744], [-6.252, 11.792, 11.697], [-7.696, 14.719, 11.738], [1.382, 4.021, 11.824], [-1.398, 8.99, 11.903], [-9.799, 13.076, 11.929], [3.399, 4.403, 13.173], [-2.005, 5.38, 13.209], [-4.997, 8.332, 13.219], [-5.97, 13.705, 13.216], [-2.865, 10.573, 13.254], [0.266, 7.527, 13.262], [-8.194, 11.561, 13.286], [1.182, 2.141, 13.308], [-7.574, 8.989, 14.01], [-1.328, 2.77, 14.022], [-10.751, 12.065, 14.071], [0.724, 4.822, 14.009], [-5.552, 11.062, 13.998], [-4.493, 5.843, 14.099], [-2.363, 7.992, 14.04], [-8.632, 14.194, 14.026], [0.143, 1.141, 15.619], [-9.182, 10.504, 15.613], [-6.028, 7.43, 15.63], [-2.893, 4.329, 15.639], [-0.838, 6.38, 15.537], [2.276, 3.282, 15.534], [-3.978, 9.497, 15.538], [-7.071, 12.617, 15.558], [-4.481, 12.081, 16.324], [-6.566, 10.018, 16.326], [-9.689, 13.122, 16.337], [-0.313, 3.788, 16.334], [1.73, 5.861, 16.345], [-1.37, 8.971, 16.369], [-3.414, 6.931, 16.372], [-7.647, 15.159, 16.384], [3.267, 4.278, 17.935], [0.172, 7.396, 17.935], [-2.955, 10.513, 17.926], [-6.059, 13.617, 17.926], [1.248, 2.249, 17.91], [-1.853, 5.367, 17.932], [-4.985, 8.487, 17.925], [-8.1, 11.589, 17.914], [-1.361, 2.751, 18.667], [-4.482, 5.862, 18.675], [-7.597, 8.976, 18.667], [-10.714, 12.094, 18.663], [0.707, 4.822, 18.729], [-2.409, 7.936, 18.738], [-5.524, 11.053, 18.728], [-8.645, 14.166, 18.723], [0.188, 1.189, 20.238], [-2.924, 4.308, 20.25], [-6.036, 7.426, 20.241], [-9.154, 10.537, 20.237], [2.255, 3.253, 20.305], [-0.847, 6.377, 20.314], [-3.965, 9.495, 20.304], [-7.093, 12.606, 20.295], [-0.359, 3.757, 21.055], [-3.456, 6.877, 21.052], [-6.588, 10.004, 21.045], [-9.707, 13.101, 21.054], [1.765, 5.893, 21.04], [-1.345, 8.995, 21.055], [-4.473, 12.11, 21.04], [-7.571, 15.228, 21.028]]}, "structure_relaxed_in_r2scan": {"lattice_angstrom": [[4.154, 4.154, 0.0], [-12.462, 12.462, 0.0], [-0.883, 2.841, 38.624]], "species": ["Ir", "Ir", "Ir", "Ir", "Ir", "Ir", "Ir", "Ir", "Ir", "Mo", "Mo", "Mo", "Mo", "Ir", "Ir", "Ir", "Ir", "Ir", "Ir", "Ir", "Mo", "Mo", "Mo", "Mo", "Ir", "Ir", "Ir", "Ir", "Ir", "Ir", "Ir", "Ir", "As", "As", "As", "As", "As", "In", "In", "In", "In", "In", "In", "In", "As", "As", "As", "As", "As", "In", "Ga", "Ga", "Ga", "Ga", "Ga", "Ga", "As", "As", "As", "As", "As", "As", "As", "In", "In", "In", "In", "In", "In", "As", "As", "As", "As", "As", "As", "Ga", "Ga", "Ga", "Ga", "Ga", "Ga", "As", "As", "As", "As", "As", "As", "In", "In", "In", "In", "In", "In", "As", "As", "As", "As", "As", "As", "Ga", "Ga", "Ga", "Ga", "Ga", "Ga", "As", "As", "As", "As", "As", "As", "In", "In", "In", "In", "In", "In", "As", "Ga", "As", "As", "As", "As", "As", "Ga", "Ga", "Ga", "Ga", "Ga", "As", "As", "Ga", "As", "Ga", "As", "As", "As", "Ir", "Ir", "Ir", "Ir", "Ir", "Ir", "Ir", "Ir", "Mo", "Mo", "Mo", "Ir", "Ir", "Mo", "Ir", "Ir", "Ir", "Ir", "Ir", "Ir", "Mo", "Mo", "Mo", "Mo", "Ir", "Ir", "Ir", "Ir", "Ir", "Ir", "Ir", "Ir", "Ir", "Ir", "Ir", "Ir", "Ir", "Ir", "Ir", "Ir", "Ir", "Ir", "Ir", "Ir", "Mo", "Mo", "Mo", "Mo", "Mo", "Mo", "Mo", "Mo", "Ir", "Ir", "Ir", "Ir", "Ir", "Ir", "Ir", "Ir", "Ir", "Ir", "Ir", "Ir"], "cartesian_positions_angstrom": [[-8.23, 13.972, -16.124], [-4.121, 5.617, -16.135], [-5.179, 10.772, -16.117], [-2.066, 7.662, -16.123], [-0.963, 2.51, -16.095], [-10.351, 11.834, -16.103], [-7.212, 8.765, -16.099], [1.053, 4.555, -16.092], [-10.837, 14.439, -15.403], [-12.952, 12.364, -15.31], [-9.844, 9.236, -15.331], [-3.556, 3.013, -15.315], [-6.712, 6.142, -15.313], [-4.636, 8.192, -15.406], [-7.73, 11.392, -15.413], [-1.546, 5.068, -15.419], [-5.167, 4.548, -13.844], [-8.314, 7.691, -13.831], [-11.373, 10.818, -13.789], [-2.019, 1.414, -13.793], [-3.098, 6.674, -13.849], [-6.176, 9.777, -13.847], [-9.313, 12.88, -13.808], [0.044, 3.534, -13.776], [-8.658, 10.31, -13.139], [-9.942, 15.374, -13.027], [-11.869, 13.535, -13.054], [-0.574, 6.089, -13.109], [-5.659, 7.212, -13.076], [-3.658, 9.24, -13.04], [-2.527, 4.163, -13.049], [-6.774, 12.22, -13.004], [-10.287, 11.904, -11.749], [-2.059, 7.686, -11.726], [-1.237, 0.61, -11.529], [-8.988, 8.469, -11.58], [-0.701, 4.331, -11.365], [-4.195, 5.571, -11.395], [-8.012, 14.036, -11.3], [-5.428, 9.023, -10.973], [-3.062, 2.533, -10.985], [-7.059, 6.599, -10.819], [1.409, 2.271, -10.547], [-7.484, 10.943, -10.663], [-4.363, 6.142, -8.669], [-8.735, 14.481, -8.794], [-4.345, 10.388, -8.681], [-8.941, 10.451, -8.594], [-0.406, 2.133, -8.65], [-1.85, 6.044, -9.326], [-8.328, 8.428, -7.344], [-8.366, 12.461, -7.323], [-4.048, 4.174, -7.17], [-4.109, 8.356, -7.318], [0.062, -0.006, -7.459], [0.19, 3.989, -7.203], [0.542, 6.262, -8.438], [-6.254, 12.466, -5.944], [-10.417, 12.473, -5.923], [-2.039, 8.292, -5.922], [-6.212, 8.296, -5.965], [2.233, 4.136, -5.895], [-1.947, 4.194, -5.877], [-6.231, 10.385, -4.323], [-10.385, 10.385, -4.323], [-2.077, 6.231, -4.323], [-6.231, 6.231, -4.323], [2.077, 2.077, -4.323], [-2.077, 2.077, -4.323], [-4.154, 10.385, -2.726], [-8.308, 10.385, -2.726], [0.0, 6.231, -2.726], [-4.154, 6.231, -2.726], [-8.308, 14.54, -2.726], [0.0, 2.077, -2.726], [-8.308, 8.308, -1.363], [-8.308, 12.462, -1.363], [-4.154, 4.154, -1.363], [-4.154, 8.308, -1.363], [0.0, 0.0, -1.363], [0.0, 4.154, -1.363], [-6.231, 12.462, 0.0], [-10.385, 12.462, 0.0], [-2.077, 8.308, 0.0], [-6.231, 8.308, 0.0], [2.077, 4.154, 0.0], [-2.077, 4.154, 0.0], [-6.231, 10.385, 1.597], [-10.385, 10.385, 1.597], [-2.077, 6.231, 1.597], [-6.231, 6.231, 1.597], [2.077, 2.077, 1.597], [-2.077, 2.077, 1.597], [-4.154, 10.385, 3.195], [-8.308, 10.385, 3.195], [0.0, 6.231, 3.195], [-4.154, 6.231, 3.195], [-8.308, 14.54, 3.195], [0.0, 2.077, 3.195], [-8.308, 8.308, 4.557], [-8.308, 12.462, 4.557], [-4.154, 4.154, 4.557], [-4.154, 8.308, 4.557], [0.0, 0.0, 4.557], [0.0, 4.154, 4.557], [-6.231, 12.442, 5.954], [-10.36, 12.442, 5.93], [-2.057, 8.344, 5.906], [-6.25, 8.234, 5.938], [2.07, 4.002, 5.951], [-2.096, 4.156, 5.929], [2.127, 6.15, 7.411], [-2.183, 6.268, 7.49], [-6.171, 10.323, 7.537], [-10.077, 14.404, 7.708], [-6.348, 14.531, 7.578], [-6.201, 6.19, 7.666], [0.05, 1.792, 9.0], [-8.286, 8.118, 9.165], [-0.043, 6.466, 8.983], [-4.146, 9.348, 9.03], [-8.335, 10.691, 9.033], [-4.099, 6.836, 9.241], [-8.17, 15.368, 9.263], [-0.026, 4.14, 9.627], [-0.468, 1.714, 11.378], [-0.743, 6.42, 11.324], [-8.49, 9.981, 11.356], [-4.467, 9.974, 11.404], [-6.772, 8.158, 11.438], [-2.121, 3.601, 11.434], [-3.535, 6.87, 11.74], [-6.288, 11.866, 11.649], [-7.713, 15.059, 11.725], [1.452, 4.086, 11.746], [-1.394, 9.017, 11.868], [-9.698, 13.103, 11.884], [3.433, 4.334, 13.247], [-1.997, 5.332, 13.171], [-5.03, 8.351, 13.209], [-5.967, 13.76, 13.185], [-2.872, 10.617, 13.224], [0.294, 7.499, 13.258], [-8.165, 11.501, 13.268], [1.152, 2.164, 13.246], [-7.583, 8.985, 13.953], [-1.353, 2.768, 13.948], [-10.696, 12.104, 13.987], [0.74, 4.809, 13.968], [-5.535, 11.09, 13.943], [-4.508, 5.832, 14.018], [-2.372, 7.965, 13.97], [-8.645, 14.145, 13.954], [0.201, 1.176, 15.578], [-9.186, 10.522, 15.572], [-6.022, 7.421, 15.592], [-2.897, 4.343, 15.589], [-0.832, 6.356, 15.466], [2.264, 3.272, 15.519], [-3.986, 9.502, 15.467], [-7.049, 12.619, 15.514], [-4.458, 12.102, 16.258], [-6.586, 10.001, 16.251], [-9.655, 13.14, 16.281], [-0.337, 3.758, 16.26], [1.781, 5.896, 16.259], [-1.363, 8.968, 16.279], [-3.421, 6.92, 16.297], [-7.63, 15.178, 16.296], [3.282, 4.281, 17.88], [0.168, 7.384, 17.863], [-2.961, 10.494, 17.866], [-6.062, 13.616, 17.873], [1.259, 2.248, 17.87], [-1.837, 5.378, 17.873], [-4.96, 8.499, 17.869], [-8.089, 11.597, 17.862], [-1.361, 2.753, 18.582], [-4.482, 5.856, 18.574], [-7.591, 8.976, 18.573], [-10.706, 12.085, 18.57], [0.719, 4.824, 18.623], [-2.399, 7.931, 18.639], [-5.521, 11.053, 18.623], [-8.63, 14.174, 18.63], [0.194, 1.187, 20.161], [-2.916, 4.302, 20.173], [-6.04, 7.421, 20.159], [-9.146, 10.531, 20.168], [2.268, 3.276, 20.23], [-0.834, 6.373, 20.221], [-3.957, 9.487, 20.209], [-7.086, 12.612, 20.211], [-0.361, 3.74, 20.924], [-3.474, 6.848, 20.916], [-6.592, 9.986, 20.912], [-9.709, 13.103, 20.923], [1.798, 5.909, 20.918], [-1.319, 9.009, 20.923], [-4.454, 12.119, 20.908], [-7.556, 15.245, 20.906]]}}, {"contact_face": "(11-20)", "contact_strains_percent": [5.8, -2.5], "area_angstrom2": 86.3, "formula": "As39Ga21In20Ir68Mo20", "electron_barrier_eV": 0.04, "hole_barrier_eV": 0.48, "interface_energy_J_per_m2": 1.47, "rough_electron_barriers_at_the_semiconductors_upper_and_lower_faces_from_the_field_in_its_middle_eV": [0.11, -0.02], "depth_of_the_deepest_atom_whose_bonding_differs_from_the_bulks_angstrom": 5.7, "k_mesh": [4, 4, 1], "largest_force_eV_per_angstrom": 0.102, "relaxation_settled": true, "thickest_mixed_layer_angstrom": 2.2, "contact_atoms": 88, "contact_atoms_over_3.6_angstrom_from_the_semiconductors": 55, "structure_from_the_learned_potential": {"lattice_angstrom": [[4.154, 8.308, 0.0], [-8.308, 4.154, 0.0], [-0.993, -0.009, 37.902]], "species": ["Ir", "Ir", "Ir", "Ir", "Ir", "Ir", "Ir", "Ir", "Ir", "Ir", "Mo", "Mo", "Ir", "Ir", "Mo", "Mo", "Ir", "Ir", "Ir", "Ir", "Ir", "Ir", "Ir", "In", "As", "As", "In", "In", "In", "As", "In", "Ir", "As", "Ga", "Ga", "Ga", "Ga", "Ga", "As", "As", "As", "As", "As", "As", "In", "In", "In", "In", "In", "As", "As", "As", "As", "As", "Ga", "Ga", "Ga", "Ga", "Ga", "As", "As", "As", "As", "As", "In", "In", "In", "In", "In", "As", "As", "As", "As", "As", "Ga", "Ga", "Ga", "Ga", "Ga", "As", "As", "As", "As", "As", "In", "In", "In", "In", "In", "As", "As", "As", "As", "As", "Ga", "Ga", "Ga", "As", "Ga", "Ga", "Ga", "As", "As", "As", "Ir", "Ir", "Ir", "Ir", "Ir", "Ir", "Ir", "Ir", "Ir", "Ir", "Mo", "Mo", "Ir", "Mo", "Ir", "Mo", "Ir", "Ir", "Ir", "Ir", "Ir", "Ir", "Ir", "Ir", "Ir", "Ir", "Mo", "Mo", "Mo", "Mo", "Ir", "Ir", "Ir", "Ir", "Ir", "Ir", "Ir", "Ir", "Ir", "Ir", "Ir", "Ir", "Mo", "Mo", "Mo", "Mo", "Ir", "Ir", "Ir", "Ir", "Ir", "Ir", "Ir", "Ir", "Ir", "Ir", "Ir", "Ir", "Mo", "Mo", "Mo", "Mo", "Ir", "Ir"], "cartesian_positions_angstrom": [[1.018, 6.429, -14.121], [-3.182, 8.526, -14.132], [-5.206, 4.358, -14.135], [-1.41, 5.067, -14.147], [-1.093, 2.297, -14.099], [0.668, 9.194, -14.131], [2.749, 2.947, -14.067], [4.839, 7.129, -14.089], [3.069, 5.376, -12.739], [0.999, 1.246, -12.803], [-3.161, 3.303, -12.794], [0.701, 4.003, -12.734], [-1.421, 10.197, -12.781], [-3.456, 6.15, -12.763], [2.755, 8.156, -12.735], [-1.067, 7.465, -12.701], [-3.1, 8.52, -11.441], [0.997, 6.52, -11.41], [-1.492, 4.921, -11.505], [4.807, 7.08, -11.374], [-0.978, 2.224, -11.387], [0.656, 9.319, -11.423], [2.768, 2.99, -11.208], [-5.338, 4.441, -11.219], [-2.869, 3.274, -10.18], [3.605, 8.614, -9.96], [0.517, 4.425, -9.806], [3.354, 5.46, -9.706], [-1.522, 9.962, -9.669], [1.138, 7.985, -9.489], [-2.3, 6.696, -9.716], [0.937, 1.955, -9.1], [-4.978, 6.277, -8.783], [-4.447, 3.856, -7.89], [-4.362, 8.372, -7.376], [0.235, 0.575, -7.164], [0.14, 3.341, -7.19], [0.028, 8.053, -7.138], [-0.772, 5.739, -7.693], [-6.106, 4.104, -5.918], [2.038, 4.153, -5.848], [2.207, 8.342, -5.974], [-2.198, 4.166, -6.274], [-2.196, 8.355, -5.994], [-2.077, 10.385, -4.323], [-6.231, 6.231, -4.323], [2.077, 6.231, -4.323], [-2.077, 2.077, -4.323], [-2.077, 6.231, -4.323], [-4.154, 2.077, -2.726], [-4.154, 6.231, -2.726], [-4.154, 10.385, -2.726], [0.0, 2.077, -2.726], [0.0, 6.231, -2.726], [-4.154, 4.154, -1.363], [-4.154, 8.308, -1.363], [0.0, 0.0, -1.363], [0.0, 4.154, -1.363], [0.0, 8.308, -1.363], [-6.231, 4.154, 0.0], [2.077, 4.154, 0.0], [2.077, 8.308, 0.0], [-2.077, 4.154, 0.0], [-2.077, 8.308, 0.0], [-2.077, 10.385, 1.597], [-6.231, 6.231, 1.597], [2.077, 6.231, 1.597], [-2.077, 2.077, 1.597], [-2.077, 6.231, 1.597], [-4.154, 2.077, 3.195], [-4.154, 6.231, 3.195], [-4.154, 10.385, 3.195], [0.0, 2.077, 3.195], [0.0, 6.231, 3.195], [-4.154, 4.154, 4.557], [-4.154, 8.308, 4.557], [0.0, 0.0, 4.557], [0.0, 4.154, 4.557], [0.0, 8.308, 4.557], [-6.22, 4.214, 5.894], [2.074, 4.189, 5.935], [2.067, 8.352, 5.924], [-2.075, 4.146, 5.987], [-2.078, 8.224, 5.899], [-2.071, 10.37, 7.336], [1.989, 6.296, 7.523], [-6.246, 6.277, 7.539], [-2.051, 2.07, 7.623], [-2.014, 6.218, 7.626], [-4.07, 10.462, 8.98], [-0.119, 10.358, 9.08], [0.074, 1.626, 9.146], [-4.223, 6.367, 9.168], [0.035, 5.979, 9.222], [0.035, 8.196, 10.187], [-4.178, 8.517, 10.331], [-3.517, 12.115, 10.686], [-2.149, 3.96, 10.838], [0.005, 2.647, 11.315], [-4.739, 2.76, 11.44], [-4.663, 5.729, 11.52], [2.055, 8.528, 11.686], [1.804, 5.052, 11.715], [-2.041, 7.518, 11.742], [-6.249, 4.292, 12.744], [-2.093, 2.4, 12.794], [-4.124, 8.487, 12.836], [-0.326, 9.052, 12.85], [-2.39, 5.174, 12.864], [-4.517, 11.267, 12.885], [-6.519, 7.09, 12.903], [0.084, 6.349, 12.955], [-2.409, 10.23, 14.174], [0.013, 1.235, 14.189], [-0.32, 3.992, 14.19], [-4.159, 3.309, 14.198], [-4.501, 6.037, 14.228], [1.77, 8.128, 14.238], [2.139, 5.381, 14.266], [-2.081, 7.494, 14.3], [-6.237, 4.338, 15.526], [-2.067, 2.276, 15.562], [-4.134, 8.493, 15.591], [-4.465, 11.264, 15.591], [-6.557, 7.09, 15.593], [-0.318, 9.199, 15.586], [-2.406, 5.03, 15.594], [0.025, 6.416, 15.612], [-0.344, 3.994, 16.92], [1.741, 8.162, 16.956], [-4.476, 6.07, 16.931], [-2.394, 10.233, 16.903], [2.097, 5.376, 16.973], [0.018, 1.232, 16.907], [-2.042, 7.447, 16.974], [-4.125, 3.302, 16.914], [0.02, 6.414, 18.313], [-2.06, 2.269, 18.305], [-2.404, 5.026, 18.319], [-0.324, 9.196, 18.31], [-6.56, 7.108, 18.33], [-4.475, 11.264, 18.322], [-4.138, 8.494, 18.329], [-6.216, 4.339, 18.316], [-4.489, 6.078, 19.684], [-2.413, 10.232, 19.678], [-0.32, 3.994, 19.689], [1.759, 8.153, 19.682], [-2.059, 7.465, 19.695], [-4.135, 3.31, 19.683], [2.104, 5.376, 19.696], [0.026, 1.223, 19.675], [-4.134, 8.498, 21.048], [-6.219, 4.346, 21.042], [-6.559, 7.111, 21.062], [-4.482, 11.267, 21.054], [-2.397, 5.038, 21.054], [-0.323, 9.182, 21.051], [0.014, 6.421, 21.062], [-2.055, 2.262, 21.057], [-0.34, 4.005, 22.446], [1.737, 8.158, 22.446], [-4.482, 6.078, 22.455], [-2.4, 10.231, 22.438], [2.088, 5.39, 22.464], [0.021, 1.232, 22.446], [-2.042, 7.464, 22.454], [-4.12, 3.296, 22.399]]}, "structure_relaxed_in_r2scan": {"lattice_angstrom": [[4.154, 8.308, 0.0], [-8.308, 4.154, 0.0], [-1.031, -0.07, 37.876]], "species": ["Ir", "Ir", "Ir", "Ir", "Ir", "Ir", "Ir", "Ir", "Ir", "Ir", "Mo", "Mo", "Ir", "Ir", "Mo", "Mo", "Ir", "Ir", "Ir", "Ir", "Ir", "Ir", "Ir", "In", "As", "As", "In", "In", "In", "As", "In", "Ir", "As", "Ga", "Ga", "Ga", "Ga", "Ga", "As", "As", "As", "As", "As", "As", "In", "In", "In", "In", "In", "As", "As", "As", "As", "As", "Ga", "Ga", "Ga", "Ga", "Ga", "As", "As", "As", "As", "As", "In", "In", "In", "In", "In", "As", "As", "As", "As", "As", "Ga", "Ga", "Ga", "Ga", "Ga", "As", "As", "As", "As", "As", "In", "In", "In", "In", "In", "As", "As", "As", "As", "As", "Ga", "Ga", "Ga", "As", "Ga", "Ga", "Ga", "As", "As", "As", "Ir", "Ir", "Ir", "Ir", "Ir", "Ir", "Ir", "Ir", "Ir", "Ir", "Mo", "Mo", "Ir", "Mo", "Ir", "Mo", "Ir", "Ir", "Ir", "Ir", "Ir", "Ir", "Ir", "Ir", "Ir", "Ir", "Mo", "Mo", "Mo", "Mo", "Ir", "Ir", "Ir", "Ir", "Ir", "Ir", "Ir", "Ir", "Ir", "Ir", "Ir", "Ir", "Mo", "Mo", "Mo", "Mo", "Ir", "Ir", "Ir", "Ir", "Ir", "Ir", "Ir", "Ir", "Ir", "Ir", "Ir", "Ir", "Mo", "Mo", "Mo", "Mo", "Ir", "Ir"], "cartesian_positions_angstrom": [[1.041, 6.497, -14.132], [-3.151, 8.566, -14.176], [-5.172, 4.416, -14.131], [-1.365, 5.135, -14.162], [-1.052, 2.361, -14.097], [0.72, 9.262, -14.139], [2.775, 2.998, -14.076], [4.893, 7.226, -14.108], [3.109, 5.436, -12.771], [1.059, 1.294, -12.798], [-3.114, 3.361, -12.765], [0.727, 4.071, -12.713], [-1.392, 10.246, -12.802], [-3.424, 6.214, -12.78], [2.806, 8.222, -12.76], [-1.036, 7.515, -12.692], [-3.076, 8.59, -11.478], [1.074, 6.613, -11.444], [-1.458, 4.989, -11.518], [4.836, 7.145, -11.397], [-0.922, 2.294, -11.395], [0.694, 9.37, -11.427], [2.767, 3.055, -11.184], [-5.289, 4.489, -11.209], [-2.814, 3.31, -10.172], [3.663, 8.673, -9.96], [0.583, 4.519, -9.832], [3.451, 5.462, -9.683], [-1.466, 10.009, -9.684], [1.255, 8.052, -9.494], [-2.347, 6.763, -9.755], [0.931, 2.044, -9.044], [-4.975, 6.273, -8.742], [-4.39, 3.837, -7.822], [-4.388, 8.363, -7.331], [0.239, 0.567, -7.187], [-0.02, 3.441, -7.198], [0.09, 8.073, -7.18], [-0.741, 5.886, -7.844], [-6.11, 4.12, -5.91], [1.962, 4.155, -5.845], [2.237, 8.324, -5.962], [-2.261, 4.037, -6.091], [-2.174, 8.34, -5.99], [-2.077, 10.385, -4.323], [-6.231, 6.231, -4.323], [2.077, 6.231, -4.323], [-2.077, 2.077, -4.323], [-2.077, 6.231, -4.323], [-4.154, 2.077, -2.726], [-4.154, 6.231, -2.726], [-4.154, 10.385, -2.726], [0.0, 2.077, -2.726], [0.0, 6.231, -2.726], [-4.154, 4.154, -1.363], [-4.154, 8.308, -1.363], [0.0, 0.0, -1.363], [0.0, 4.154, -1.363], [0.0, 8.308, -1.363], [-6.231, 4.154, 0.0], [2.077, 4.154, 0.0], [2.077, 8.308, 0.0], [-2.077, 4.154, 0.0], [-2.077, 8.308, 0.0], [-2.077, 10.385, 1.597], [-6.231, 6.231, 1.597], [2.077, 6.231, 1.597], [-2.077, 2.077, 1.597], [-2.077, 6.231, 1.597], [-4.154, 2.077, 3.195], [-4.154, 6.231, 3.195], [-4.154, 10.385, 3.195], [0.0, 2.077, 3.195], [0.0, 6.231, 3.195], [-4.154, 4.154, 4.557], [-4.154, 8.308, 4.557], [0.0, 0.0, 4.557], [0.0, 4.154, 4.557], [0.0, 8.308, 4.557], [-6.22, 4.216, 5.892], [2.077, 4.182, 5.928], [2.069, 8.354, 5.917], [-2.079, 4.134, 5.976], [-2.081, 8.223, 5.894], [-2.064, 10.368, 7.338], [1.977, 6.294, 7.512], [-6.235, 6.274, 7.553], [-2.041, 2.058, 7.635], [-1.994, 6.206, 7.613], [-4.075, 10.492, 8.961], [-0.119, 10.324, 9.092], [0.084, 1.66, 9.188], [-4.203, 6.382, 9.171], [0.042, 5.944, 9.22], [0.006, 8.157, 10.206], [-4.128, 8.541, 10.303], [-3.508, 12.124, 10.699], [-2.223, 3.944, 10.842], [-0.013, 2.758, 11.324], [-4.715, 2.79, 11.448], [-4.681, 5.782, 11.535], [2.032, 8.475, 11.676], [1.886, 5.105, 11.715], [-2.019, 7.455, 11.718], [-6.233, 4.299, 12.759], [-2.084, 2.347, 12.826], [-4.099, 8.458, 12.807], [-0.367, 9.086, 12.861], [-2.397, 5.158, 12.877], [-4.506, 11.278, 12.886], [-6.526, 7.108, 12.914], [0.118, 6.396, 12.952], [-2.411, 10.24, 14.181], [0.02, 1.257, 14.212], [-0.319, 4.021, 14.178], [-4.155, 3.308, 14.197], [-4.516, 6.018, 14.237], [1.766, 8.168, 14.221], [2.147, 5.379, 14.264], [-2.064, 7.483, 14.288], [-6.241, 4.325, 15.56], [-2.066, 2.289, 15.553], [-4.129, 8.498, 15.584], [-4.466, 11.278, 15.593], [-6.548, 7.113, 15.607], [-0.311, 9.193, 15.591], [-2.385, 5.04, 15.598], [0.036, 6.428, 15.614], [-0.331, 4.0, 16.91], [1.752, 8.165, 16.947], [-4.474, 6.081, 16.916], [-2.4, 10.227, 16.896], [2.11, 5.39, 16.958], [0.026, 1.233, 16.899], [-2.046, 7.448, 16.959], [-4.122, 3.303, 16.896], [0.025, 6.415, 18.305], [-2.052, 2.281, 18.3], [-2.407, 5.022, 18.31], [-0.319, 9.206, 18.306], [-6.558, 7.116, 18.324], [-4.477, 11.273, 18.318], [-4.126, 8.507, 18.323], [-6.208, 4.338, 18.316], [-4.478, 6.079, 19.667], [-2.404, 10.232, 19.665], [-0.328, 4.0, 19.681], [1.753, 8.161, 19.664], [-2.05, 7.459, 19.676], [-4.127, 3.309, 19.675], [2.101, 5.384, 19.675], [0.026, 1.237, 19.66], [-4.132, 8.497, 21.015], [-6.209, 4.344, 21.008], [-6.558, 7.116, 21.03], [-4.482, 11.275, 21.027], [-2.396, 5.048, 21.032], [-0.326, 9.173, 21.03], [0.025, 6.432, 21.035], [-2.042, 2.265, 21.026], [-0.329, 4.016, 22.423], [1.744, 8.153, 22.42], [-4.486, 6.074, 22.444], [-2.408, 10.23, 22.425], [2.092, 5.378, 22.453], [0.026, 1.229, 22.434], [-2.039, 7.478, 22.42], [-4.121, 3.287, 22.387]]}}], "notes_on_the_results": {"notes": ["at electron barriers under 0.17 eV the Fermi level is inside r²SCAN's own conduction band, whose electrons may hold the barrier up", "in 1 of its 2 cells the two crystals have mixed, so the interface isn't abrupt: the barrier there is that of the mixed layer found, and not of the contact's own crystal and face, and the interface energy includes the heat of that reaction, as far as this thin cell and short search let it go", "the search could add or remove atoms at the chemical potentials given, as if from a reservoir, and the interface energy includes what that gained; had the two crystals been their only source, with pure elements left over or the alloy's proportions shifted, the same cells would give 1.56 J/m², or less if those elements reacted in turn", "along (001) this ordered alloy is a stack of pure planes, and the search tried only three of each face's four endings, so which parent compound's layer meets the contact, and a surplus of up to a plane, may come from that limit or from only a slight preference", "the calculated gap is 0.2 to 0.4 eV narrower than the measured one"]}, "run_times": ["structure search with the learned potential PET-MAD, 3 runs (168 to 201 atoms): 994 to 1,095 s each on 16 vCPUs (AMD EPYC).", "r²SCAN relaxation in our DFT code (201 atoms): 461 s on 60 vCPUs (Intel Xeon).", "r²SCAN single point in our DFT code (201 atoms): 1,067 s on 60 vCPUs (Intel Xeon).", "r²SCAN relaxation in our DFT code (168 atoms): 841 s on 16 vCPUs (Intel Xeon).", "r²SCAN single point in our DFT code (168 atoms): 234 s on 60 vCPUs (AMD EPYC)."]}